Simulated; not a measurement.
{"formula": "SrCaTeSe", "space_group": "R3m", "property": "electronic permittivity and Born charges", "method": {"name": "HSE06 perturbation theory, with the ions held, on the structure from r²SCAN+rVV10", "program": "dft", "known_error": "In our tests of HSE06 on 19 crystals without moments, the electronic permittivity was typically 2% from the measured one, and at worst 35% too low."}, "notes": ["The indices and the reflectance, at normal incidence, hold well below the gap and above the vibrations, and the polarisability is by Clausius and Mossotti's relation. A single permittivity is a mean over directions, and the single index and the reflectance follow from the mean electronic permittivity. The principal indices are listed lowest first, and the birefringence is their spread.", "Tensors have x along a and y in the plane of a and b, and a Born tensor is that of the atom at its site's listed position, with a row for each direction of the field.", "The structure's stability wasn't tested in HSE06.", "The values leave out spin–orbit coupling.", "The remaining notes are on the crystal's structure and ground state.", "The gap in r²SCAN+rVV10 is typically 20 to 30% too narrow, by our tests.", "With spin–orbit coupling a gap in r²SCAN+rVV10 is usually too narrow, so it needn't be nearer the real one than the gap without."], "caution": "Some of these results are doubtful; see the notes after them.", "structure": {"cell": {"a": 4.442, "c": 21.86}, "sites": [["Sr", "3a", 0, 0, 0], ["Ca", "3a", 0, 0, 0.4895], ["Te", "3a", 0, 0, 0.2401], ["Se", "3a", 0, 0, 0.7486]], "relaxed_in": "r²SCAN+rVV10", "starting_structure": "a calculated one from the Alexandria database"}, "values": {"electronic_permittivity": 5.22, "refractive_index": 2.28, "principal_refractive_indices": [2.282, 2.286, 2.286], "birefringence": 0.005, "reflectance_below_the_gap": 0.153, "electronic_polarisability_Å3_per_formula_unit": 17.4, "electronic_permittivity_tensor": [[5.23, 0, 0], [0, 5.23, 0], [0, 0, 5.21]], "born_charges_e": [{"site": "Sr", "mean": 2.37, "tensor": [[2.31, 0, 0], [0, 2.31, 0], [0, 0, 2.49]]}, {"site": "Ca", "mean": 2.32, "tensor": [[2.37, 0, 0], [0, 2.37, 0], [0, 0, 2.23]]}, {"site": "Te", "mean": -2.25, "tensor": [[-2.24, 0, 0], [0, -2.24, 0], [0, 0, -2.28]]}, {"site": "Se", "mean": -2.44, "tensor": [[-2.44, 0, 0], [0, -2.44, 0], [0, 0, -2.45]]}]}, "ground_state": {"method": "r²SCAN+rVV10", "program": "dft", "energy_above_hull_meV_per_atom": 42, "magnetic_order": "none"}, "notes_on_the_results": {"notes": ["Those differ slightly, which adds to the error of any difference between the runs, and can by itself fail a check.", "The field's k-mesh was a little too coarse. So HSE06's response is corrected by two thirds of the change that r²SCAN shows from that mesh to a converged one, since HSE06's electronic permittivity changed by about that share in our tests. Uncorrected, the mean electronic permittivity is 5.09."]}, "run_times": {"this_property": ["HSE06 single point (4 atoms, 32 k-points): 9 s on 16 vCPUs (Intel Xeon).", "HSE06 DFPT permittivity and Born charges with their ground state (4 atoms, 32 k-points): 68 s on 16 vCPUs (Intel Xeon).", "r²SCAN DFPT permittivity and Born charges with their ground state (4 atoms, 32 k-points): 39 s on 4 vCPUs (Intel Xeon).", "r²SCAN DFPT permittivity and Born charges with their ground state (4 atoms, 108 k-points, further k-points of its own for the field's response): 37 s on 4 vCPUs (AMD EPYC).", "Together these used 26 vCPU-minutes."]}}